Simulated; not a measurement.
{"formula": "K2AgSnCl8", "space_group": "P-1", "property": "magnetic ground state among collinear orders", "method": {"name": "r²SCAN+rVV10", "program": "dft", "known_error": "On insulators without a U in our tests, it told rightly whether a magnet has a net moment or is an antiferromagnet in 124 of 135, missed measured ordered moments by 0.4 μB on average, and gave an order to 9 of 22 that really have none. Its competing phases and elements may have used any of our builds. Put on one zero, their energies agreed within 0.13 meV per atom in nine of ten, but about one magnetic run in fifty ended in another state."}, "notes": ["The moments are spins alone, and a site's is that within a sphere whose radius is about 0.4 of its atom's shortest bond.", "A label such as Cl1 counts that element's sites, in the structure's order.", "The values with spin–orbit coupling rest on a further run, with no atom moved and the spins started along c. All the others leave it out.", "Without a U, the gap in r²SCAN+rVV10 of a compound with moments on an open d shell can be several times too narrow."], "caution": "Some of these results are doubtful; see the notes after them.", "values": {"magnetic_order": "antiferromagnetic", "kind_of_order_is_decided_in_this_method": true, "net_moment_μB_per_formula_unit": 0.0, "site_moments_μB": {"Ag": [0.38, -0.38], "Cl1": [0.09, -0.09], "Cl4": [0.13, -0.13]}, "with_spin_orbit": {"sizes_of_spin_moments_μB": {"Ag": 0.38}}, "without_it_on_the_same_k_points": {"sizes_of_spin_moments_μB": {"Ag": 0.38}}, "list_of_orders": [{"order": "the ground state's order (spins opposed in none of the Ag–Ag pairs at 6.52 Å, none at 7.21 Å and all at 7.97 Å)", "energy_meV_per_magnetic_atom": -2.6}, {"order": "spins opposed in all of the Ag–Ag pairs at 6.52 Å, none at 7.21 Å and all at 7.97 Å", "energy_meV_per_magnetic_atom": -2.5}, {"order": "spins opposed in all of the Ag–Ag pairs at 6.52 Å, all at 7.21 Å and all at 7.97 Å", "energy_meV_per_magnetic_atom": -2.2}, {"order": "spins opposed in none of the Ag–Ag pairs at 6.52 Å, all at 7.21 Å and all at 7.97 Å", "energy_meV_per_magnetic_atom": -2.1}, {"order": "parallel spins", "energy_meV_per_magnetic_atom": 0}]}, "structure": {"cell": {"a": 6.52, "b": 7.212, "c": 7.966, "alpha": 77.68, "beta": 76.35, "gamma": 71.51}, "sites": [["K", "2i", 0.4041, 0.3642, 0.2873], ["Ag", "1a", 0, 0, 0], ["Sn", "1b", 0, 0, 0.5], ["Cl", "2i", 0.2514, 0.0163, 0.2091], ["Cl", "2i", 0.1733, 0.6479, 0.5642], ["Cl", "2i", 0.2527, 0.0769, 0.6387], ["Cl", "2i", 0.1851, 0.6579, 1.0073]], "relaxed_in": "r²SCAN+rVV10", "starting_structure": "a calculated one from the Alexandria database"}, "ground_state": {"method": "r²SCAN+rVV10", "program": "dft", "energy_above_hull_meV_per_atom": 68}, "notes_on_the_results": {"notes": ["By their coarse meshes of k-points, the list's energies can be several meV off.", "The crystal's relaxation moved far from the starting structure.", "Spins are parallel out to 7.21 Å, and opposed in all of the Ag–Ag pairs at 7.97 Å and in none at 8.04 Å. The spins form alternating (001) layers, 7.7 Å apart. With its spins parallel, the net moment is 1.00 μB per formula unit, which counts the spin outside the spheres too.", "This is the lowest state found from 13 collinear starts. The list's distances and energies, per Ag, are from rougher runs with fewer k-points, on the structure relaxed from parallel spins. With the full k-points, and relaxed only where that promised a gain, this state lies 2.6 meV per Ag below parallel spins. Relaxing this order promised next to no gain, so its structure is the one to which the parallel start relaxed. The list leaves out further states, from +0.2 up."]}}